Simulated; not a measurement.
{"property": "how strain changes a hop's barrier", "host": "θ-Al2O3", "formula": "Al2O3", "defect": "an interstitial Ar", "symbol": "Ar_i", "method": "Plane-wave PAW DFT, in a supercell of 190 sites with one k-point away from Γ, Gaussian smearing of 0.01 eV and no symmetry, at 0 K and without vibrations, dispersion or spin–orbit coupling. The starts are the lowest form and the highest saddle of the lowest path for long-range travel that a search with elastic bands had found in r²SCAN, without strain and with an older build. r²SCAN relaxed the atoms to 0.005 eV/Å without strain, and to 0.01 at each strain of the series. The saddle, to twice those forces, came from a minimum-mode search that tested its curvature and order once but not its ends, and was mostly followed by relaxations across that mode and our own Newton steps along it. HSE06 and PBEsol each moved the atoms again, without strain. Each method has its own lattice and elastic constants, and its cutoff's middle is 570 eV in r²SCAN, 510 eV in HSE06 and 510 eV in PBEsol. Each relaxed cell was searched for lower electronic states. A strained one starts from the unstrained structure and magnetic order, so another form may come lower under strain. Dipoles come from the stress less the perfect supercell's, averaged over the defect's own symmetry.", "known_error": "This kind missed its check against measurements. The main methods missed five measured migration volumes, all small, by 93% of their mean size on average. Only one was in a host with a gap, germanium, where r²SCAN has the right sign but over twice the size. No saddle's anisotropy was checked. A migration volume can depend on the supercell's size, mostly in oxides and Ge. In r²SCAN a larger supercell changed 13 of 77 migration volumes by over 10% and 0.5 Å³, with a median of 19% among those. Ten of them were among the 32 in oxides, and two among the five in Ge.", "definitions": "Strain and stress are positive in tension. The conventional cell's a lies along x and its b in the plane of x and y, and tensors are listed as xx, yy, zz, yz, xz and xy. The elastic dipole is minus the formation energy's slope in the strain, with the atoms' chemical potentials fixed. The relaxation volume is that energy's slope in the pressure, where 1 Å³ is 6.24 meV/GPa. It's the crystal's change of volume at a fixed number of sites. An atom's listed neighbours are only its nearest, and may leave out bonds that are over about a tenth longer. The barrier is the saddle's energy over the lowest form's, which needn't lie beside it, and leaves out the defect's formation. The migration dipole is the saddle's less the mean over the lowest form's orientations, and a positive migration volume means that pressure raises the barrier. Under biaxial strain the crystal is a film on the named plane with a free face, and under uniaxial stress a bar along the named direction with free sides, both by linear elasticity.", "notes": ["This charge needn't be the stable one at a given Fermi level.", "Without strain, one such path runs only along one line, or any equivalent one, and the search found none as low that spreads further."], "host_crystal": {"space_group": "C2/m", "a_b_c_Å": {"r²SCAN": [11.809, 2.91, 5.621], "HSE06": [11.802, 2.908, 5.615], "PBEsol": [11.814, 2.919, 5.635]}, "β_in_r²SCAN_degrees": 104.1, "volume_per_atom_Å3": {"r²SCAN": 9.37, "HSE06": 9.35, "PBEsol": 9.42}, "bulk_modulus_GPa": {"r²SCAN": 203, "HSE06": 203, "PBEsol": 190}, "elastic_constants_in_r²SCAN_GPa": {"C11": 298, "C12": 123, "C13": 147, "C15": -30, "C22": 428, "C23": 71, "C25": 16, "C33": 444, "C35": 17, "C44": 83, "C46": 23, "C55": 113, "C66": 133}, "band_gap_eV": {"r²SCAN": 5.57, "HSE06": 6.6, "PBEsol": 4.55}, "gap_under_pressure_meV_per_GPa": {"r²SCAN": 44.9, "HSE06": 45.4, "PBEsol": 44.9}}, "lowest_form": {"charge": 0, "net_spin_μB": 0, "structure_in_r²SCAN": {"point_group_within_0.1_Å": "m", "in_words": "One Ar lies between the sites, with 3 O at 2.22 to 2.36 Å, 3 Al at 2.40 to 2.45 Å and 2 O at 2.52 to 2.53 Å. One O lies between the sites, with 4 Al at 1.84 to 1.99 Å. A site of O, which in the perfect crystal has 3 neighbours at a mean 1.83 Å, is empty, with 3 Al at 1.91 to 2.02 Å from its middle. The host's other largest moves are O by 0.30 Å, O by 0.30 Å and O by 0.30 Å.", "nearest_atoms_Å": ["O -1.06 0.00 0.09", "Ar 1.14 0.00 -0.15", "Al -0.74 0.00 -1.72", "Al -0.62 1.53 1.27", "Al -0.62 -1.52 1.27", "Al -2.99 0.00 0.56", "O -2.42 1.62 1.04", "O 2.62 1.55 -1.15", "O 2.62 -1.55 -1.15", "Al 2.84 1.51 0.62", "Al 2.84 -1.51 0.62", "O 1.46 -1.50 1.85", "O 1.46 1.50 1.86"]}, "Bader_charges_and_volumes_in_r²SCAN": "Ar -0.15 e and 14.7 Å³; O -1.69 e and 11.2 Å³; the perfect host's Al +2.59 e and 3.3 Å³; the perfect host's O -1.73 e and 13.4 Å³", "elastic_dipole_eV": {"r²SCAN": [27.7, 24.4, 16.4, 0.0, -1.5, 0.0], "HSE06": [27.2, 24.2, 16.1, 0.0, -1.3, 0.0], "PBEsol": [25.4, 23.0, 14.8, 0.0, -1.1, 0.0]}, "relaxation_volume_Å3": {"r²SCAN": 18.6, "HSE06": 18.4, "PBEsol": 18.6}}, "saddle": {"charge": 0, "net_spin_μB": 0, "structure_in_r²SCAN": {"point_group_within_0.1_Å": "-1", "in_words": "One Ar lies between the sites, with 2 O at 2.28 Å, 2 Al at 2.33 Å, 4 O at 2.53 to 2.62 Å and 2 Al at 2.63 Å. One O has 2 Al at 1.84 to 1.85 Å and 2 Al at 2.02 to 2.15 Å, and lies 0.83 Å from a site of O, which in the perfect crystal has 3 neighbours at a mean 1.83 Å. The host's other largest moves are O by 0.82 Å.", "nearest_atoms_Å": ["O -1.01 0.41 0.32", "Ar 1.01 -0.41 -0.32", "Al -0.84 0.37 -1.51", "Al -0.66 1.84 1.45", "Al -0.71 -1.19 1.51", "Al -3.11 0.36 0.79", "O 3.03 -1.24 -0.96", "Al 2.86 -1.19 0.87", "O 1.39 -1.18 2.06", "O 0.64 0.36 -2.70", "O -0.29 -2.60 0.31", "O 2.31 1.77 -0.95", "Al 2.73 0.37 -2.16"]}, "Bader_charges_and_volumes_in_r²SCAN": "Ar -0.14 e and 15.1 Å³; O -1.70 e and 11.8 Å³", "elastic_dipole_eV": {"r²SCAN": [26.0, 27.5, 16.3, -2.9, -1.8, -5.4], "HSE06": [25.5, 27.1, 16.0, -2.8, -1.6, -5.4], "PBEsol": [23.6, 25.8, 14.7, -2.7, -1.2, -4.9]}, "relaxation_volume_Å3": {"r²SCAN": 18.8, "HSE06": 18.5, "PBEsol": 18.6}}, "hop": {"largest_moves_between_its_ends": "Ar by (0.0, 1.4, 0.8) Å", "barrier_eV": {"r²SCAN": 0.34, "HSE06": 0.34, "PBEsol": 0.31}, "migration_dipole_eV": {"r²SCAN": [-1.7, 3.1, -0.1, -2.9, -0.3, -5.4], "HSE06": [-1.7, 2.9, 0.0, -2.8, -0.2, -5.4], "PBEsol": [-1.8, 2.7, -0.1, -2.7, -0.1, -4.9]}, "migration_volume_Å3": {"r²SCAN": 0.1, "HSE06": 0.1, "PBEsol": 0.0}, "slopes_of_the_barrier": {"meV_per_%_of_biaxial_strain": {"(0 0 1)": {"r²SCAN": -13, "HSE06": -12, "PBEsol": -10}}, "meV_per_%_of_strain_under_uniaxial_stress": {"[1 0 0]": {"r²SCAN": 26, "HSE06": 25, "PBEsol": 24}}}, "classical_rates_with_an_assumed_prefactor_of_1e13_per_s": {"at_400_°C": {"log10_of_hops_per_s": {"r²SCAN": 10.4, "HSE06": 10.5, "PBEsol": 10.7}, "factor_at_1_GPa_of_pressure": {"r²SCAN": 0.99, "HSE06": 0.99, "PBEsol": 1.0}, "range_of_the_methods_in_decades": 0.2}}}, "agreement_of_the_methods": "Each of the defect's volumes and slopes has 3 methods. Of the 4 that aren't close to zero, they agree on every sign, and their range is a median 3% of the largest size.", "series_in_r²SCAN": {"hydrostatic_pressure": {"volume_change_%": [-1.5, 0.0, 1.5], "pressure_GPa": [3.14, 0.0, -2.97], "lowest_form": {"change_in_formation_energy_meV": [360, 0, -350], "mean_distance_from_Ar_to_its_3_nearest_O_Å": [2.302, 2.314, 2.327]}, "saddle": {"change_in_formation_energy_meV": [362, 0, -353], "mean_distance_from_Ar_to_its_4_nearest_O_Å": [2.392, 2.403, 2.414]}, "barrier_eV": [0.347, 0.345, 0.342]}, "biaxial_strain_on_(0 0 1)": {"strain_%": [-2.0, -1.0, 0.0, 1.0, 2.0], "stress_GPa": [-8.51, -4.3, 0.0, 4.27, 8.45], "volume_change_per_unit_strain": 1.5, "lowest_form": {"change_in_formation_energy_meV": [921, 447, 0, -427, -840], "mean_distance_from_Ar_to_its_3_nearest_O_Å": [2.284, 2.299, 2.314, 2.331, 2.35]}, "saddle": {"change_in_formation_energy_meV": [958, 462, 0, -439, -865], "mean_distance_from_Ar_to_its_4_nearest_O_Å": [2.392, 2.397, 2.403, 2.41, 2.42]}, "barrier_eV": [0.382, 0.36, 0.345, 0.333, 0.32]}, "uniaxial_stress_along_[1 0 0]": {"strain_%": [-1.0, 0.0, 1.0], "stress_GPa": [-2.09, 0.0, 2.14], "volume_change_per_unit_strain": 0.45, "lowest_form": {"change_in_formation_energy_meV": [161, 0, -162], "mean_distance_from_Ar_to_its_3_nearest_O_Å": [2.307, 2.314, 2.323]}, "saddle": {"change_in_formation_energy_meV": [132, 0, -140], "mean_distance_from_Ar_to_its_4_nearest_O_Å": [2.401, 2.403, 2.405]}, "barrier_eV": [0.317, 0.345, 0.367]}}, "run_times": ["r²SCAN relaxation and search for lower states of the perfect supercell, in the DFT code (190 atoms): 121 s on 8 vCPUs (AMD EPYC).", "r²SCAN relaxation and search for lower states, in the DFT code (191 atoms): 139 s on 8 vCPUs (AMD EPYC 9755).", "r²SCAN relaxations and searches for lower states under strain of the perfect supercell, in the DFT code, 3 runs (190 atoms): 175 to 450 s each on 8 vCPUs (AMD EPYC).", "r²SCAN relaxations and searches for lower states under strain, in the DFT code (191 atoms): 1,014 s on 8 vCPUs (AMD EPYC 9755).", "r²SCAN saddle search and search for lower states, in the DFT code (191 atoms): 882 s on 8 vCPUs (Intel Xeon 6975P-C).", "r²SCAN saddle searches and searches for lower states under strain, in the DFT code (191 atoms): 1,268 s on 8 vCPUs (AMD EPYC 9755).", "HSE06 relaxation and search for lower states of the perfect supercell, in the DFT code (190 atoms): 25 s on one H200.", "HSE06 relaxation and search for lower states, in the DFT code (191 atoms): 25 s on one H100.", "HSE06 saddle search and search for lower states, in the DFT code (191 atoms): 25 s on one H100.", "PBEsol relaxation and search for lower states of the perfect supercell, in the DFT code (190 atoms): 55 s on 8 vCPUs (AMD EPYC).", "PBEsol relaxation and search for lower states, in the DFT code (191 atoms): 116 s on 8 vCPUs (AMD EPYC 9755).", "PBEsol saddle search and search for lower states, in the DFT code (191 atoms): 106 s on 8 vCPUs (AMD EPYC 9755)."]}